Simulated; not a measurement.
{"formula": "Pt2Si", "space_group": "I4/mmm", "property": "relaxed structure and ground state", "method": {"name": "revPBE+D3", "program": "dft", "in_general": "The crystal is relaxed with density functional theory in a plane-wave PAW code, using revPBE+D3, with spin. That is revPBE, a GGA functional, with the D3(BJ) correction for dispersion forces. DFT starts from a learned potential's guess (PET-MAD or PET-OMat) where that lies near the starting structure, and from the starting structure too where the guess goes far. A few collinear magnetic orders are tried wherever a moment survives, and the relaxation keeps the starting symmetry unless such an order lowers it. All this is at 0 K, for perfectly ordered crystals, without zero-point energy, spin–orbit coupling or a Hubbard U."}, "structure": {"cell": {"a": 3.921, "c": 5.873}, "sites": [["Pt", "4d", 0, 0.5, 0.25], ["Si", "2a", 0, 0, 0]], "relaxed_in": "revPBE+D3", "starting_structure": "a measured one from the Crystallography Open Database", "before_relaxation": {"space_group": "I4/mmm", "cell": {"a": 3.948, "c": 5.963}, "sites": [["Pt", "4d", 0, 0.5, 0.25], ["Si", "2a", 0, 0, 0]]}}, "values": {"volume_Å3_per_atom": 15.04, "density_g_per_cm3": 15.39, "formation_energy_eV_per_atom": -0.742, "band_gap_eV": 0.0, "magnetic_order": "none"}, "measured": ["Measured at an unlisted temperature: a = 3.948 Å and c = 5.963 Å (Zeitschrift für Metallkunde 69, 524, 1978; COD 1539010). The relaxed volume is 2.9% smaller."], "notes_on_the_results": {"notes": ["Relaxed Pt₂Si: space group I4/mmm, 3 atoms in the primitive cell, 15.04 Å³ per atom, 15.39 g/cm³", "Neighbours: Pt has 4 Si at 2.45 Å and 6 Pt (4 at 2.77 and 2 at 2.94 Å). Si has 8 Pt at 2.45 Å [cube]. The shortest Si–Si distance is 3.92 Å.", "Formation energy: −0.742 eV per atom, from fcc Pt (space group Fm-3m) and Si (space group Fd-3m).", "Magnetism: no moments. No lower state came from starting with parallel spins.", "Band gap (revPBE+D3): none, so it is a metal. The density of states at the Fermi level, averaged over about 0.1 eV, is 0.25 per eV per atom."]}, "run_times": {"this_calculation": ["revPBE+D3 single point, 4 runs (3 atoms): from 3 s (200 k-points, spin-polarised) to 3 s (9×9×9 k-mesh, spin-polarised, light settings) on 4 vCPUs (AMD EPYC), summing to 12 s.", "revPBE+D3 relaxation, 2 runs (3 atoms, 7 steps): 4 s (800 k-points) and 11 s (17×17×17 k-mesh) on 4 vCPUs (AMD EPYC).", "revPBE+D3 single point with band energies (3 atoms, 10×10×10 k-mesh, bands at 424 k-points): 4 s on 4 vCPUs (AMD EPYC).", "s-dftd3, D3 dispersion energies at several volumes (3 atoms): 1 s on 4 vCPUs (Intel Xeon).", "Together these used 2.1 vCPU-minutes."]}}